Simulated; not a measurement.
{"material": "amorphous Zn₀.₉Ti₀.₁O₁.₁ on monolayer MoS₂", "family": "amorphous insulators on monolayer channels", "design": {"channel": "MoS2", "host": "Zn", "guest": "Ti", "share": 0.1, "nitrogen": 0}, "what": "one periodic stack of amorphous Zn₀.₉Ti₀.₁O₁.₁ and monolayer MoS₂, with two interfaces", "formula": "Mo12Ti7Zn63H8O81S24", "method": "A stack is periodic, with one perfect trigonal prismatic sheet of 12 formula units between the two faces of a film of the insulator. The film was melted and quenched alone by the learned potential PET-MAD, with every mass set to 25 u, and four hydrogens on each face, which extra anions balance (two H₂O in an oxide). Restraints kept it within 21 Å, the anions apart, and each hydrogen on an anion near its face. That potential, with D3's dispersion, laid the sheet on the film and set the stack's height. Then r²SCAN+rVV10 relaxed its atoms for up to about eight steps at Γ, and r²SCAN at one other k-point lined up the sheet and the film's middle by the potentials at their atoms. The insulator's edges are medians over 6 cells of the glass alone, which PET-MAD quenched and r²SCAN relaxed. They are from PBE0 with 1/ε∞ of exact exchange, in one snapshot of PET-MAD's zero-point and 300 K vibrations. The sheet is cut from the 2H crystal, as r²SCAN+rVV10 relaxes that. Its edges are the free sheet's in HSE06, each moved as spin–orbit coupling moves r²SCAN's. The code is our DFT code, but for the crystal, the spin–orbit shifts and the glass's ε∞, which are VASP's.", "check_against_measurements": {"summary": "This method failed its check, against 20 barriers for holes by photoemission on MoS₂ and WS₂ of one or more layers. A change of insulator was 1.31 eV off (root mean square), where 0.5 was allowed and predicting no change gives 1.28. The values were 1.0 eV off, and the worst, one each of TiO₂ and ZnO, 2.5 eV. Three changes of channel on silica were 0.95 eV off, against 0.57. Six conduction edges by internal photoemission were from 0.4 eV too low to 1.4 eV too high. These figures are from before hydrogen was tethered to the anions in the melt. The channel's gap, which the barrier for electrons subtracts, is unchecked, as are the density, the permittivity and the bonds.", "properties": {}}, "caveats": ["The barriers rest on the dipoles of the film's faces, which the potential and the assumed amount of hydrogen set, and the standard errors leave that out. The potential feels no long-range field, and nothing keeps a film unpolarised. So a stack's barriers are for the film's middle, between faces whose own can differ by 2 eV. An insulator that is grown on a sheet may meet it quite differently, and its screening of the sheet's gap isn't included.", "A stack has a gap if r²SCAN gives it over 0.3 eV at its one k-point. The others are averaged in, and the mean is unsound if they are the majority.", "By our own rule, a cell is partly crystallised if its cations' strongest Bragg peak is over half a perfect crystal's. Glassy ones have 0.15 to 0.4 of it, and some lie between.", "The hybrid's gaps of these glasses can miss those of real films by about 2 eV either way. Silica's is 9.9 eV against a measured 8.9 (Afanas'ev and Stesmans, 2000).", "The quick quench leaves defects in some films, such as molecules of water, or silicon with under four anions."], "against_photoemission": "This very pair wasn't compared. In the check's ZnO on multilayer MoS₂, the barrier for holes is 2.50 eV below one group's measured value. This design may miss by another amount.", "this_stack": {"electron_barrier_ev": 1.019, "hole_barrier_ev": 0.274, "r2scan_gap_at_one_k_point_ev": 1.382}, "mean_of_all_stacks": {"electron_barrier_ev": 0.715, "hole_barrier_ev": 0.578, "percent_with_a_gap": 100.0}, "partly_crystallised": false, "strongest_bragg_peak_of_the_cations": 0.21, "closest_pair_across_without_hydrogen": {"atoms": "S–Zn", "angstrom": 2.74}, "hydrogens_on_no_anion": 0, "oxygens_with_two_or_more_hydrogens": 0, "quench_ps": 15.6, "structure_from_learned_potential": {"lattice_angstrom": [[11.0, 0.0, 0.0], [-5.5, 9.526, 0.0], [0.0, 0.0, 27.138]], "sites_fractional": [["Mo", 0.1486, 0.6606, 0.0531], ["S", 0.8182, 0.3304, 0.9952], ["S", 0.8171, 0.3287, 0.1101], ["Mo", 0.3171, 0.997, 0.0526], ["S", 0.9819, 0.6614, 0.9963], ["S", 0.983, 0.6622, 0.1108], ["Mo", 0.1494, 0.1623, 0.0524], ["S", 0.8169, 0.8286, 0.9958], ["S", 0.8162, 0.83, 0.1101], ["Mo", 0.3155, 0.4944, 0.0524], ["S", 0.984, 0.1629, 0.9951], ["S", 0.9841, 0.1625, 0.1099], ["Mo", 0.4845, 0.8271, 0.0527], ["S", 0.1492, 0.4956, 0.9954], ["S", 0.1502, 0.495, 0.1104], ["Mo", 0.4824, 0.3285, 0.0521], ["S", 0.1491, 0.9945, 0.9957], ["S", 0.1506, 0.9967, 0.11], ["Mo", 0.6495, 0.6616, 0.0527], ["S", 0.3158, 0.3287, 0.9948], ["S", 0.3158, 0.3286, 0.1094], ["Mo", 0.8193, 0.9967, 0.0523], ["S", 0.4821, 0.6604, 0.9955], ["S", 0.482, 0.6596, 0.1098], ["Mo", 0.6507, 0.1639, 0.0521], ["S", 0.318, 0.8289, 0.9966], ["S", 0.3183, 0.8301, 0.1094], ["Mo", 0.8171, 0.4953, 0.0532], ["S", 0.4832, 0.1624, 0.9947], ["S", 0.4832, 0.1632, 0.1095], ["Mo", 0.9827, 0.8282, 0.0534], ["S", 0.6511, 0.4958, 0.9954], ["S", 0.6488, 0.4943, 0.1097], ["Mo", 0.9839, 0.3287, 0.0528], ["S", 0.6509, 0.9953, 0.9952], ["S", 0.6522, 0.9976, 0.1083], ["O", 0.0602, 0.7826, 0.4255], ["Zn", 0.3719, 0.6326, 0.7351], ["Zn", 0.3358, 0.8895, 0.7922], ["O", 0.0212, 0.6793, 0.5169], ["O", 0.7865, 0.0514, 0.6685], ["Zn", 0.5032, 0.2166, 0.2472], ["O", 0.0706, 0.0965, 0.7228], ["O", 0.5849, 0.7245, 0.6254], ["Zn", 0.2925, 0.3569, 0.482], ["Ti", 0.5939, 0.2937, 0.6261], ["O", 0.198, 0.2257, 0.6257], ["Ti", 0.2813, 0.4071, 0.834], ["O", 0.3843, 0.5104, 0.7829], ["O", 0.73, 0.6438, 0.8015], ["O", 0.6461, 0.3104, 0.4824], ["O", 0.1954, 0.7405, 0.3307], ["O", 0.4785, 0.9775, 0.4094], ["Zn", 0.7416, 0.266, 0.5309], ["Zn", 0.9954, 0.4756, 0.6602], ["O", 0.1872, 0.084, 0.3938], ["O", 0.6302, 0.5534, 0.7185], ["O", 0.6917, 0.3671, 0.281], ["O", 0.4843, 0.8832, 0.8255], ["Zn", 0.3055, 0.5635, 0.4207], ["Zn", 0.3359, 0.8787, 0.6905], ["Zn", 0.1035, 0.3995, 0.556], ["Zn", 0.2423, 0.0827, 0.6425], ["O", 0.7208, 0.5982, 0.4548], ["Zn", 0.6171, 0.696, 0.4481], ["Zn", 0.9993, 0.2485, 0.4658], ["O", 0.2693, 0.7309, 0.7409], ["Zn", 0.083, 0.3855, 0.2573], ["O", 0.3656, 0.8292, 0.5335], ["O", 0.2782, 0.5285, 0.2558], ["O", 0.1712, 0.3536, 0.4275], ["O", 0.7784, 0.6716, 0.2153], ["O", 0.6142, 0.7303, 0.8886], ["Zn", 0.3819, 0.725, 0.2365], ["Zn", 0.7841, 0.7939, 0.8494], ["Zn", 0.9343, 0.9945, 0.67], ["Zn", 0.151, 0.9882, 0.7478], ["Zn", 0.5478, 0.4728, 0.7914], ["Zn", 0.6171, 0.4666, 0.5173], ["O", 0.4534, 0.3497, 0.2232], ["O", 0.2882, 0.5486, 0.875], ["Zn", 0.2465, 0.5986, 0.324], ["Zn", 0.1306, 0.5741, 0.8672], ["O", 0.7119, 0.0879, 0.556], ["O", 0.4269, 0.564, 0.4716], ["Zn", 0.3508, 0.184, 0.3498], ["Zn", 0.8816, 0.7439, 0.4927], ["O", 0.4079, 0.3536, 0.8516], ["Zn", 0.0747, 0.6947, 0.2649], ["Zn", 0.0152, 0.6945, 0.3638], ["O", 0.8143, 0.1584, 0.7756], ["O", 0.7451, 0.8907, 0.2972], ["O", 0.9089, 0.2214, 0.247], ["O", 0.9874, 0.5003, 0.2284], ["O", 0.4301, 0.8529, 0.6357], ["Zn", 0.748, 0.4663, 0.731], ["O", 0.0568, 0.6633, 0.618], ["O", 0.3154, 0.0281, 0.474], ["Ti", 0.7308, 0.7439, 0.7448], ["O", 0.0207, 0.3599, 0.7125], ["Zn", 0.6011, 0.996, 0.2041], ["O", 0.1434, 0.731, 0.899], ["Zn", 0.3449, 0.3715, 0.5869], ["O", 0.6939, 0.2911, 0.686], ["O", 0.6434, 0.823, 0.3946], ["O", 0.2194, 0.6623, 0.4486], ["Zn", 0.1887, 0.3195, 0.3607], ["Zn", 0.8633, 0.1385, 0.604], ["Ti", 0.5154, 0.1734, 0.7305], ["Zn", 0.6082, 0.8823, 0.6691], ["O", 0.5983, 0.3268, 0.7748], ["O", 0.5294, 0.0144, 0.7278], ["O", 0.1831, 0.9172, 0.6839], ["Ti", 0.5718, 0.749, 0.3326], ["O", 0.2879, 0.2887, 0.3137], ["O", 0.87, 0.8058, 0.6973], ["Ti", 0.1374, 0.9662, 0.4434], ["O", 0.9246, 0.6712, 0.3044], ["Zn", 0.4027, 0.4493, 0.2739], ["O", 0.3532, 0.083, 0.7738], ["O", 0.8108, 0.1208, 0.4516], ["Zn", 0.3708, 0.6558, 0.6239], ["Zn", 0.8178, 0.0808, 0.2931], ["O", 0.3315, 0.5167, 0.6755], ["Zn", 0.1158, 0.8701, 0.8636], ["Zn", 0.0024, 0.7484, 0.6727], ["O", 0.1112, 0.2404, 0.5217], ["O", 0.0097, 0.5089, 0.815], ["Zn", 0.6751, 0.015, 0.4002], ["O", 0.9924, 0.4183, 0.4994], ["O", 0.1982, 0.991, 0.5745], ["O", 0.9569, 0.8835, 0.8845], ["O", 0.9982, 0.3362, 0.6149], ["Zn", 0.454, 0.7287, 0.8611], ["O", 0.9121, 0.4937, 0.4082], ["Zn", 0.7396, 0.5624, 0.2788], ["O", 0.5866, 0.6126, 0.2926], ["O", 0.5469, 0.291, 0.387], ["Zn", 0.3605, 0.1321, 0.5372], ["O", 0.4302, 0.1824, 0.6749], ["Zn", 0.1823, 0.8042, 0.5664], ["Zn", 0.7094, 0.4385, 0.4217], ["O", 0.8045, 0.9091, 0.7909], ["O", 0.3047, 0.527, 0.5685], ["Zn", 0.0646, 0.0583, 0.5527], ["Zn", 0.9828, 0.3453, 0.7851], ["Zn", 0.1488, 0.3239, 0.674], ["Zn", 0.4282, 0.6849, 0.5247], ["Zn", 0.8005, 0.3161, 0.2364], ["Zn", 0.9606, 0.0977, 0.7784], ["O", 0.765, 0.6394, 0.5522], ["O", 0.0799, 0.4047, 0.3327], ["Zn", 0.3777, 0.913, 0.3361], ["Zn", 0.6927, 0.776, 0.2373], ["O", 0.5609, 0.8157, 0.2037], ["O", 0.6393, 0.7991, 0.5143], ["O", 0.2983, 0.0369, 0.8814], ["O", 0.7606, 0.1661, 0.3489], ["Zn", 0.5287, 0.5508, 0.6623], ["Zn", 0.6265, 0.23, 0.3345], ["Zn", 0.6458, 0.9668, 0.7809], ["Zn", 0.7343, 0.7868, 0.5787], ["Zn", 0.3877, 0.1817, 0.8338], ["Zn", 0.74, 0.9885, 0.5013], ["O", 0.9016, 0.9733, 0.5958], ["O", 0.4709, 0.821, 0.3036], ["O", 0.9983, 0.9477, 0.4872], ["Zn", 0.8131, 0.2095, 0.7068], ["O", 0.7611, 0.3842, 0.5883], ["O", 0.3962, 0.5928, 0.3598], ["Zn", 0.8902, 0.5787, 0.5774], ["O", 0.1062, 0.2728, 0.8162], ["Zn", 0.511, 0.9739, 0.5777], ["Ti", 0.0363, 0.5797, 0.4652], ["Zn", 0.5041, 0.1559, 0.4402], ["O", 0.5314, 0.4157, 0.6165], ["O", 0.244, 0.7878, 0.2257], ["Zn", 0.3535, 0.8629, 0.4625], ["Zn", 0.913, 0.3488, 0.3676], ["O", 0.9382, 0.5733, 0.7103], ["Zn", 0.0707, 0.6518, 0.7654], ["O", 0.6215, 0.1659, 0.2098], ["O", 0.5824, 0.7795, 0.7319], ["O", 0.4141, 0.3272, 0.5241], ["O", 0.1276, 0.8391, 0.7944], ["O", 0.4333, 0.0964, 0.3085], ["O", 0.5053, 0.1482, 0.5822], ["H", 0.3954, 0.3228, 0.1941], ["H", 0.0178, 0.5204, 0.1945], ["H", 0.2317, 0.8016, 0.1915], ["H", 0.7263, 0.6117, 0.1881], ["H", 0.9455, 0.8855, 0.9195], ["H", 0.2187, 0.7755, 0.9226], ["H", 0.3002, 0.0714, 0.9141], ["H", 0.5891, 0.6446, 0.906]]}, "structure_after_r2scan": {"lattice_angstrom": [[11.0, 0.0, 0.0], [-5.5, 9.526, 0.0], [0.0, 0.0, 27.138]], "sites_fractional": [["Mo", 0.1256, 0.6806, 0.0528], ["S", 0.7928, 0.3476, 0.9952], ["S", 0.7927, 0.3471, 0.1106], ["Mo", 0.2942, 0.0157, 0.0532], ["S", 0.9594, 0.6807, 0.9955], ["S", 0.9597, 0.6803, 0.1109], ["Mo", 0.126, 0.181, 0.0528], ["S", 0.7931, 0.8471, 0.9955], ["S", 0.7922, 0.847, 0.1107], ["Mo", 0.2927, 0.5137, 0.0521], ["S", 0.9599, 0.1809, 0.995], ["S", 0.9598, 0.181, 0.1105], ["Mo", 0.4606, 0.8462, 0.0528], ["S", 0.1252, 0.5141, 0.9949], ["S", 0.1263, 0.5138, 0.1101], ["Mo", 0.4591, 0.3469, 0.0525], ["S", 0.1268, 0.0142, 0.9958], ["S", 0.1267, 0.0148, 0.1108], ["Mo", 0.6255, 0.6806, 0.0527], ["S", 0.2924, 0.3467, 0.9947], ["S", 0.2928, 0.3477, 0.1101], ["Mo", 0.794, 0.0142, 0.0526], ["S", 0.4591, 0.6802, 0.9947], ["S", 0.4579, 0.6782, 0.1101], ["Mo", 0.6263, 0.1811, 0.0527], ["S", 0.2947, 0.8487, 0.9964], ["S", 0.2939, 0.848, 0.1099], ["Mo", 0.7934, 0.5143, 0.053], ["S", 0.46, 0.1811, 0.9951], ["S", 0.4606, 0.1819, 0.1106], ["Mo", 0.9595, 0.8468, 0.0534], ["S", 0.6264, 0.5142, 0.9951], ["S", 0.625, 0.5132, 0.1098], ["Mo", 0.9591, 0.347, 0.0527], ["S", 0.6268, 0.0139, 0.9951], ["S", 0.6272, 0.0142, 0.1093], ["O", 0.0713, 0.7833, 0.4238], ["Zn", 0.392, 0.6411, 0.7355], ["Zn", 0.3484, 0.8907, 0.7904], ["O", 0.0241, 0.6715, 0.5159], ["O", 0.7971, 0.0503, 0.6683], ["Zn", 0.503, 0.2124, 0.2483], ["O", 0.0885, 0.107, 0.7213], ["O", 0.5917, 0.7184, 0.6268], ["Zn", 0.3003, 0.3533, 0.4831], ["Ti", 0.5966, 0.2901, 0.6245], ["O", 0.2013, 0.2212, 0.626], ["Ti", 0.2955, 0.4118, 0.835], ["O", 0.4149, 0.5459, 0.7919], ["O", 0.747, 0.6492, 0.8032], ["O", 0.6496, 0.2964, 0.4808], ["O", 0.1973, 0.7265, 0.3306], ["O", 0.4786, 0.9668, 0.4085], ["Zn", 0.7752, 0.2743, 0.5251], ["Zn", 0.0127, 0.4766, 0.6587], ["O", 0.1827, 0.0881, 0.3928], ["O", 0.6464, 0.5594, 0.7203], ["O", 0.6908, 0.36, 0.2811], ["O", 0.4938, 0.8786, 0.8236], ["Zn", 0.3059, 0.5527, 0.4203], ["Zn", 0.3499, 0.8817, 0.6888], ["Zn", 0.1071, 0.3929, 0.5569], ["Zn", 0.2558, 0.0821, 0.6399], ["O", 0.7262, 0.5918, 0.457], ["Zn", 0.6198, 0.6868, 0.4506], ["Zn", 0.0046, 0.238, 0.4656], ["O", 0.2823, 0.7329, 0.7395], ["Zn", 0.0815, 0.3735, 0.2593], ["O", 0.3682, 0.8258, 0.5322], ["O", 0.2776, 0.5178, 0.2564], ["O", 0.1765, 0.3449, 0.4283], ["O", 0.7698, 0.6569, 0.2135], ["O", 0.617, 0.7244, 0.8887], ["Zn", 0.3854, 0.7156, 0.2386], ["Zn", 0.7913, 0.7975, 0.8511], ["Zn", 0.948, 0.9978, 0.6683], ["Zn", 0.1667, 0.9935, 0.7459], ["Zn", 0.5694, 0.4762, 0.7946], ["Zn", 0.631, 0.4524, 0.5239], ["O", 0.4496, 0.3417, 0.2221], ["O", 0.2903, 0.5382, 0.8792], ["Zn", 0.2418, 0.5799, 0.325], ["Zn", 0.1404, 0.5726, 0.8673], ["O", 0.715, 0.0872, 0.5542], ["O", 0.427, 0.5598, 0.4723], ["Zn", 0.3531, 0.1754, 0.3498], ["Zn", 0.8856, 0.7388, 0.4943], ["O", 0.4234, 0.3558, 0.8499], ["Zn", 0.0796, 0.6864, 0.2657], ["Zn", 0.0167, 0.6858, 0.3638], ["O", 0.8271, 0.1619, 0.7735], ["O", 0.7499, 0.8834, 0.2978], ["O", 0.906, 0.2114, 0.2462], ["O", 0.9885, 0.4917, 0.2297], ["O", 0.4396, 0.8474, 0.6347], ["Zn", 0.7614, 0.468, 0.728], ["O", 0.0665, 0.6613, 0.6173], ["O", 0.3154, 0.0237, 0.4717], ["Ti", 0.7485, 0.7494, 0.7462], ["O", 0.0332, 0.3568, 0.709], ["Zn", 0.6003, 0.9885, 0.2096], ["O", 0.1523, 0.7309, 0.8985], ["Zn", 0.3483, 0.3665, 0.5867], ["O", 0.7041, 0.293, 0.6822], ["O", 0.6475, 0.8146, 0.3958], ["O", 0.2182, 0.6506, 0.4486], ["Zn", 0.1797, 0.2874, 0.363], ["Zn", 0.8656, 0.1347, 0.6028], ["Ti", 0.526, 0.1787, 0.7305], ["Zn", 0.6195, 0.8807, 0.6677], ["O", 0.6173, 0.3322, 0.7735], ["O", 0.5386, 0.0186, 0.7264], ["O", 0.1963, 0.9191, 0.6831], ["Ti", 0.5748, 0.7424, 0.3341], ["O", 0.2885, 0.2789, 0.3131], ["O", 0.889, 0.8133, 0.699], ["Ti", 0.138, 0.9646, 0.4417], ["O", 0.9286, 0.6683, 0.3038], ["Zn", 0.4059, 0.4436, 0.2768], ["O", 0.3662, 0.0861, 0.775], ["O", 0.8151, 0.1139, 0.451], ["Zn", 0.3791, 0.6481, 0.6263], ["Zn", 0.8178, 0.073, 0.2938], ["O", 0.3442, 0.5109, 0.6799], ["Zn", 0.1153, 0.8628, 0.8608], ["Zn", 0.0152, 0.7496, 0.6722], ["O", 0.1163, 0.2362, 0.5223], ["O", 0.0231, 0.5112, 0.8138], ["Zn", 0.6775, 0.0062, 0.4002], ["O", 0.9847, 0.4042, 0.4982], ["O", 0.2006, 0.9852, 0.5732], ["O", 0.9618, 0.876, 0.8882], ["O", 0.974, 0.3367, 0.6077], ["Zn", 0.4619, 0.7093, 0.8503], ["O", 0.9127, 0.4888, 0.4072], ["Zn", 0.7431, 0.5571, 0.2799], ["O", 0.5899, 0.6053, 0.2939], ["O", 0.546, 0.2827, 0.3865], ["Zn", 0.3658, 0.1258, 0.5357], ["O", 0.4365, 0.1919, 0.6774], ["Zn", 0.1875, 0.8, 0.5647], ["Zn", 0.7054, 0.4304, 0.4231], ["O", 0.8217, 0.9142, 0.7924], ["O", 0.3063, 0.5225, 0.5703], ["Zn", 0.0693, 0.0528, 0.5522], ["Zn", 0.9966, 0.3508, 0.7814], ["Zn", 0.1711, 0.3106, 0.6829], ["Zn", 0.4282, 0.6801, 0.5253], ["Zn", 0.8002, 0.3097, 0.2371], ["Zn", 0.9721, 0.101, 0.7766], ["O", 0.7761, 0.641, 0.5545], ["O", 0.0787, 0.3848, 0.3343], ["Zn", 0.3798, 0.9018, 0.3367], ["Zn", 0.695, 0.7684, 0.2388], ["O", 0.5652, 0.8109, 0.2038], ["O", 0.6401, 0.7937, 0.5155], ["O", 0.2923, 0.0337, 0.8837], ["O", 0.7608, 0.1583, 0.3492], ["Zn", 0.5407, 0.5466, 0.6639], ["Zn", 0.6266, 0.2212, 0.3347], ["Zn", 0.6572, 0.9704, 0.7791], ["Zn", 0.7387, 0.7839, 0.5789], ["Zn", 0.3866, 0.1756, 0.8356], ["Zn", 0.7418, 0.9825, 0.5015], ["O", 0.9064, 0.9722, 0.5952], ["O", 0.4794, 0.8191, 0.303], ["O", 0.0012, 0.9422, 0.4863], ["Zn", 0.8226, 0.2116, 0.704], ["O", 0.7442, 0.3829, 0.578], ["O", 0.4003, 0.5908, 0.3597], ["Zn", 0.8979, 0.5733, 0.5784], ["O", 0.1267, 0.282, 0.8115], ["Zn", 0.5172, 0.9703, 0.5762], ["Ti", 0.0357, 0.5701, 0.4645], ["Zn", 0.5082, 0.1463, 0.4396], ["O", 0.5334, 0.4131, 0.6165], ["O", 0.2477, 0.7778, 0.226], ["Zn", 0.3492, 0.8544, 0.4612], ["Zn", 0.914, 0.34, 0.3694], ["O", 0.9522, 0.5733, 0.7092], ["Zn", 0.0847, 0.6543, 0.764], ["O", 0.6187, 0.1583, 0.21], ["O", 0.6018, 0.7878, 0.7324], ["O", 0.4214, 0.3219, 0.5247], ["O", 0.1387, 0.8413, 0.7925], ["O", 0.4335, 0.086, 0.3085], ["O", 0.4958, 0.1344, 0.5866], ["H", 0.3679, 0.2977, 0.2012], ["H", 0.0244, 0.5128, 0.1964], ["H", 0.2403, 0.8018, 0.1924], ["H", 0.7013, 0.589, 0.1911], ["H", 0.9465, 0.8493, 0.9223], ["H", 0.242, 0.7893, 0.9141], ["H", 0.2778, 0.0704, 0.9139], ["H", 0.5928, 0.6351, 0.9033]]}, "definitions": "The barrier for holes is the channel's valence edge less the insulator's, and that for electrons is the insulator's conduction edge less the channel's. By our own rule, the glass's valence edge passes over one filled level for every 20 anions, which in oxides usually puts it 0.2 to 0.7 eV under the highest, and with nitrogen can put it further. Its conduction edge passes over up to as many empty levels that are spread over fewer than ten atoms.", "run_times": ["r²SCAN and HSE06 on the channel in our DFT code, 2 runs (3 to 12 atoms): 8 to 30 s each on 16 vCPUs (AMD EPYC, Intel Xeon).", "melt, quench and vibrations of the glass with PET-MAD, 6 runs (134 atoms): 3,195 to 3,720 s each on 4 vCPUs (AMD EPYC).", "r²SCAN relaxation of the glass in our DFT code, 6 runs (134 atoms): 201 to 1,244 s each on 16 vCPUs (AMD EPYC).", "levels of the glass in our DFT code, once with HSE06 and twice with dielectric-dependent PBE0, 6 runs (134 atoms): 561 to 861 s each on 16 vCPUs (AMD EPYC).", "melt and quench of the film with PET-MAD, 16 runs (159 atoms): 2,853 to 3,255 s each on 4 vCPUs (AMD EPYC).", "relaxation of the sheet on the film with PET-MAD and D3, 16 runs (195 atoms): 641 to 997 s each on 4 vCPUs (AMD EPYC).", "r²SCAN+rVV10 relaxation of the stack in our DFT code, 16 runs (195 atoms): 71 to 270 s each on 16 vCPUs (AMD EPYC, Intel Xeon)."]}